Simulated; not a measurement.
{"formula": "La10Bi3Sb3", "space_group": "P-62m", "property": "Bader charges", "method": {"name": "r²SCAN+rVV10, with Bader's analysis of the density", "program": "our DFT code", "known_error": "In our tests on over 100 crystals, our DFT code's and VASP's mean charges of an element differed by 0.01 e in the median, and by about 0.3 e at most, in perchlorates, where our DFT code's match a calculation with all the electrons."}, "notes": ["Sites are numbered by element in the order of the structure's list, and are given only where an element's atoms differ by 0.05 e or more.", "A Bader charge is not an oxidation state: in a salt it's usually smaller, and in an alloy it also counts how the atoms share the space.", "Our own script averages the atoms' charges, and gives any maximum of the density on a bond between two like atoms of a non-metal or metalloid to those atoms.", "The values leave out spin–orbit coupling."], "caution": "Some of these results are doubtful; see the notes after them.", "structure": {"cell": {"a": 9.614, "c": 6.67}, "sites": [["La", "3f", 0.2545, 0, 0], ["La", "3g", 0.7471, 0, 0.5], ["La", "4h", "1/3", "2/3", 0.2561], ["Bi", "3f", 0.6155, 0, 0], ["Sb", "3g", 0.3832, 0, 0.5]], "relaxed_in": "r²SCAN+rVV10", "starting_structure": "a calculated one from the Alexandria database"}, "values": {"mean_charges_e": null}, "ground_state": {"method": "r²SCAN+rVV10", "program": "our DFT code", "energy_above_hull_meV_per_atom": 16, "magnetic_order": "ferromagnetic", "kind_of_order_is_decided_in_this_method": false}, "notes_on_the_results": {"notes": ["A run for this analysis departs from the ground state's: a moment differs by 0.91 μB. So one of the two isn't converged, or they are in different states. For that reason its figures, which follow, don't count as the crystal's values.", "Bader charges, in e, as each element's mean: La +1.08, Bi −1.68 and Sb −1.78.", "The density has maxima away from the nuclei, whose 0.39 electrons per formula unit belong to no atom.", "Where an element's atoms differ, their charges by site are: La1 +1.12, La2 +1.13 and La3 +1.01.", "The atoms' regions have mean volumes, in Å³, of: La 28.3, Bi 41.2 and Sb 40.4.", "The remaining notes are on the crystal's structure and ground state.", "The magnetic order is undecided, since the lowest states are too close to rank with confidence. DFT often gives a metal weak moments that the real one lacks, so this one's may not be real."]}, "run_times": {"this_property": ["Our DFT code, r²SCAN+rVV10 single point with Bader charges (16 atoms, 288 k-points, spin-polarised): 15 min on 16 vCPUs (AMD EPYC)."]}}